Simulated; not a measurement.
{"formula": "Cs4SeF2", "space_group": "Cmcm", "property": "Bader charges", "method": {"name": "r²SCAN+rVV10, with Bader's analysis of the density", "program": "our DFT code", "known_error": "In our tests on over 100 crystals, our DFT code's and VASP's mean charges of an element differed by 0.01 e in the median, and by about 0.3 e at most, in perchlorates, where our DFT code's match a calculation with all the electrons."}, "notes": ["Sites are numbered by element in the order of the structure's list, and are given only where an element's atoms differ by 0.05 e or more.", "A Bader charge is not an oxidation state: in a salt it's usually smaller, and in an alloy it also counts how the atoms share the space.", "Our own script averages the atoms' charges, and gives any maximum of the density on a bond between two like atoms of a non-metal or metalloid to those atoms.", "The remaining notes are on the crystal's structure and ground state.", "The gap in r²SCAN+rVV10 is typically 20 to 30% too narrow, by our tests."], "values": {"mean_charges_e": {"Cs": 0.81, "Se": -1.45, "F": -0.89}, "charges_of_unlike_sites_e": {"Cs1": 0.85, "Cs2": 0.77, "Cs3": 0.8}, "mean_basin_volumes_Å3": {"Cs": 37.7, "Se": 46.7, "F": 18.2}}, "structure": {"cell": {"a": 4.701, "b": 13.563, "c": 14.697}, "sites": [["Cs", "4a", 0, 0, 0], ["Cs", "4c", 0, 0.4258, 0.25], ["Cs", "8f", 0, 0.269, 0.6098], ["Se", "4c", 0, 0.1109, 0.25], ["F", "8f", 0, 0.3708, 0.0576]], "relaxed_in": "r²SCAN+rVV10", "starting_structure": "a calculated one from the Alexandria database"}, "ground_state": {"method": "r²SCAN+rVV10", "program": "our DFT code", "energy_above_hull_meV_per_atom": 43, "magnetic_order": "none"}, "run_times": {"this_property": ["Our DFT code, r²SCAN+rVV10 single point with Bader charges (14 atoms, 96 k-points): 23 s on 16 vCPUs (Intel Xeon)."]}}